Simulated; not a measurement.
{"formula": "Eu6CrSi2S14", "space_group": "P3", "property": "relaxed structure and formation energy", "method": {"name": "r²SCAN", "program": "dft", "known_error": "On magnetic metals in our tests, it missed measured formation enthalpies by 0.08 eV per atom and volumes by 2% on average. Its competing phases and elements may have used any of our builds. Put on one zero, their energies agreed within 0.13 meV per atom in nine of ten, but about one magnetic run in fifty ended in another state."}, "notes": ["A learned potential took the relaxation's first steps, and DFT finished it. No distortion of lower symmetry was looked for, except any that an order of spins or orbitals brings, so the crystal may be unstable against one.", "The hull is built from a list of measured and predicted phases of these elements, in the same method. Most of those were relaxed by a learned potential and then loosely by DFT, which in a few left the potential's cell as it was.", "In our tests the cohesive energies of 22 transition metals missed by 0.4 eV per atom on average, and a compound carries its elements' errors in proportion.", "A label such as Eu1 counts that element's sites, in the structure's order.", "Our list of phases has no other structure of this formula, so none was compared.", "r²SCAN can make the volume of a compound of divalent Eu 5% too small.", "r²SCAN can give a metal moments that are too large, or that the real one lacks, and can choose the wrong order."], "caution": "Some of these results are doubtful; see the notes after them.", "values": {"formation_energy_eV_per_atom": -1.664, "energy_above_hull_meV_per_atom": 8, "cohesive_energy_eV_per_atom": 4.59, "band_gap_eV": 0.0, "states_at_fermi_level_per_eV_per_atom": 0.86, "unenhanced_sommerfeld_coefficient_mJ_per_K2_per_mol_of_atoms": 2.02, "density_g_per_cm3": 4.77, "volume_Å3_per_atom": 22.23, "magnetic_order": "ferromagnetic", "kind_of_order_is_decided_in_this_method": true, "net_moment_μB_per_formula_unit": 40.0, "dimensions_of_bonding": 3, "is_polar": true, "nearest_neighbours_Å": {"Si–S": 2.09, "Cr–S": 2.43, "Eu–S": 2.79}, "neighbours": {"Eu1": "8 S (7 at 2.83 to 2.99 and 1 at 3.44 Å)", "Eu2": "8 S at 2.79 to 3.20 Å", "Cr": "6 S (3 at 2.43 and 3 at 2.45 Å) [CrS₆ octahedron, angles 87 to 93°]", "Si1 and Si2": "4 S at 2.09 to 2.13 Å [SiS₄ tetrahedron, angles 106 to 113°]", "S1, S2, S4 and S6": "1 Si at 2.09 to 2.13 Å and 3 Eu at 2.86 to 3.00 Å", "S3": "1 Cr at 2.43 Å and 4 Eu (3 at 2.79 to 2.88 and 1 at 3.44 Å)", "S5": "1 Cr at 2.45 Å and 4 Eu (2 at 2.83, 1 at 3.08 and 1 at 3.20 Å)"}, "shortest_distances_of_other_pairs_Å": {"Eu–Cr": 3.48, "Eu–Si": 3.63}, "lowest_mixture_of_other_formulas": [{"formula": "Eu3Si2S8", "space_group": "R-3c", "share_of_atoms": 0.565, "formation_energy_eV_per_atom": -1.578, "structure_is_by_analogy": true}, {"formula": "Eu3S4", "space_group": "I-43d", "share_of_atoms": 0.304, "formation_energy_eV_per_atom": -2.19, "structure_is_from": "the Materials Project"}, {"formula": "Cr2S3", "space_group": "R-3", "share_of_atoms": 0.109, "formation_energy_eV_per_atom": -1.044, "structure_is_from": "the Materials Project"}, {"formula": "S", "share_of_atoms": 0.022}], "energy_above_that_mixture_meV_per_atom": 8}, "structure": {"cell": {"a": 10.051, "c": 5.844}, "sites": [["Eu", "3d", 0.13, 0.3659, 0], ["Eu", "3d", 0.3612, 0.2298, 0.5], ["Cr", "1a", 0, 0, 0.7791], ["Si", "1b", "1/3", "2/3", 0.4213], ["Si", "1c", "2/3", "1/3", 0.9189], ["S", "1b", "1/3", "2/3", 0.7804], ["S", "1c", "2/3", "1/3", 0.2772], ["S", "3d", 0.0863, 0.2311, 0.5518], ["S", "3d", 0.1097, 0.5868, 0.2845], ["S", "3d", 0.2307, 0.1491, 0.0109], ["S", "3d", 0.5264, 0.1098, 0.7794]], "relaxed_in": "r²SCAN", "before_relaxation": {"source": "a guess, made by putting other elements into another crystal's structure, and relaxing or resizing it with learned potentials", "space_group": "P3", "cell": {"a": 10.083, "c": 5.786}, "sites": [["Eu", "3d", 0.1253, 0.3636, 0], ["Eu", "3d", 0.3599, 0.2337, 0.5], ["Cr", "1a", 0, 0, 0.7734], ["Si", "1b", "1/3", "2/3", 0.4195], ["Si", "1c", "2/3", "1/3", 0.9148], ["S", "1b", "1/3", "2/3", 0.7808], ["S", "1c", "2/3", "1/3", 0.2759], ["S", "3d", 0.0816, 0.2304, 0.5417], ["S", "3d", 0.1119, 0.591, 0.2797], ["S", "3d", 0.2306, 0.1524, 0.0044], ["S", "3d", 0.5235, 0.1114, 0.775]]}}, "notes_on_the_results": {"notes": ["The states at the Fermi level are averaged over about 0.1 eV. Its bands overlap so little that this average may be what gives it most of them, so they and the Sommerfeld coefficient are only rough.", "Through its 8 S, each Eu shares faces with 2 Eu and 1 Cr, edges with 4 Eu and 1 Si, and corners with 6 Eu, 1 Cr and 2 Si. Through its 6 S, Cr shares faces with 6 Eu, and corners with 6 Eu. Through its 4 S, each Si shares edges with 3 Eu, and corners with 6 Eu.", "The formation energy is relative to distorted bcc Eu (antiferromagnetic in r²SCAN), antiferromagnetic bcc Cr, diamond Si and orthorhombic S₈.", "The relaxed crystal is itself among the listed phases, one built by analogy with a form of La₆CrSi₂S₁₄.", "It has no gap, as the valence and conduction bands overlap, by at least 0.05 eV. r²SCAN puts europium's filled 4f states too high, which often closes a gap, and then makes its magnetic order unreliable. In that functional the crystal's electrons nearly fill whole bands, so the real one may well be a semiconductor."]}, "run_times": {"relaxation_and_ground_state": ["The learned potential PET-OMat, first guess at the structure, which DFT may not use (23 atoms): 8 s on 4 vCPUs (Intel Xeon).", "r²SCAN single point (23 atoms, 24 k-points, spin-polarised): 71 s on 4 vCPUs (Intel Xeon).", "r²SCAN single point, 19 runs (spin-polarised): from 13 s (23 atoms, 36 k-points, light settings) to 5.6 min (46 atoms, 126 k-points) on 16 vCPUs, summing to 24 min.", "r²SCAN relaxation (23 atoms, 112 k-points, spin-polarised, 6 steps): 1.9 min on 16 vCPUs (Intel Xeon).", "r²SCAN single point with band energies, 2 runs (23 atoms, 252 k-points, spin-polarised): 75 s (bands at 66 k-points) and 4.9 min (bands at 121 k-points) on 16 vCPUs.", "Together these used 8.6 vCPU-hours."]}}